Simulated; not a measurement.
{"formula": "ZrTiAs2Te2", "space_group": "Imm2", "property": "band gap", "method": {"name": "HSE06, without phonons or spin–orbit coupling, but for the values that name the coupling", "program": "dft", "known_error": "In our tests HSE06 closed several narrow gaps, of up to 0.3 eV, and an optical one of 0.75 eV. A zero can also be false where the real crystal has a lower symmetry."}, "notes": ["The calculation keeps the crystal's symmetry, so it could miss a gap that needs orbitals or charges to order, or atoms to pair."], "values": {"band_gap_eV": 0.0, "band_gap_with_spin_orbit_eV": 0.0}, "structure": {"cell": {"a": 3.669, "b": 5.346, "c": 13.274}, "sites": [["Zr", "2a", 0, 0, 0], ["Ti", "2a", 0, 0, 0.2373], ["As", "4d", 0, 0.2446, 0.6245], ["Te", "2b", 0, 0.5, 0.3245], ["Te", "2b", 0, 0.5, 0.9029]], "relaxed_in": "r²SCAN", "starting_structure": "a calculated one from the Open Quantum Materials Database"}, "ground_state": {"method": "r²SCAN", "program": "dft", "energy_above_hull_meV_per_atom": 24, "band_gap_eV": 0.0, "band_gap_with_spin_orbit_eV": 0.0, "magnetic_order": "none"}, "notes_on_the_results": {"notes": ["The valence and conduction bands overlap, by at least 0.28 eV.", "When HSE06 is made self-consistent with spin–orbit coupling, any gap is still under 0.05 eV."]}, "run_times": {"this_property": ["HSE06 single point with band energies (6 atoms, 135 k-points, bands at 12 k-points): 62 s on 16 vCPUs (Intel Xeon).", "HSE06 single point (6 atoms, 135 k-points): 17 s on 16 vCPUs (AMD EPYC).", "HSE06+SOC single point with band energies (6 atoms, 135 k-points, bands at 4 k-points): 3.5 min on 16 vCPUs (AMD EPYC).", "Together these used 77 vCPU-minutes."]}}